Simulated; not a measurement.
{"formula": "Ga2Se3", "space_group": "Cc", "property": "quasiparticle band gap", "method": {"name": "G₀W₀ from r²SCAN, without phonons or spin–orbit coupling, but for the values that name the coupling", "program": "our DFT code", "known_error": "In our tests on 44 semiconductors without heavy atoms, none an oxide, G₀W₀ from r²SCAN missed the measured band gap by 0.15 eV on average, and was more often too wide."}, "notes": ["For the gap with spin–orbit coupling, each band edge is moved as the coupling moves it in r²SCAN.", "Our DFT code gives the quasiparticle levels, and our own scripts extrapolate them in plane waves and k-points and interpolate them onto a denser mesh of k-points."], "caution": "The crystal's structure or ground state is in some doubt; see the notes after the results.", "values": {"band_gap_eV": 2.45, "gap_type": "direct", "valence_top_at": "Γ", "conduction_bottom_at": "Γ", "least_direct_gap_eV": 2.45, "numerical_error_eV": 0.07, "quasiparticle_weight_at_valence_top": 0.76, "quasiparticle_weight_at_conduction_bottom": 0.79, "gap_between_the_same_states_in_r²SCAN_eV": 1.63, "gap_between_the_same_states_with_bare_exchange_eV": 7.7, "band_gap_with_spin_orbit_eV": 2.41, "least_direct_gap_with_spin_orbit_eV": 2.41}, "measured": ["The measured band gap is 2.28 eV, at an unstated temperature, by optical absorption, taken here to be of the form with space group Cc (Hanada et al., Transactions of the Materials Research Society of Japan, 1996).", "A measured gap includes the effects of vibrations and of spin–orbit coupling, which usually narrow it, and an optical one is lower again by the exciton's binding. Where the gap is indirect, a value that isn't said to be direct or indirect may be the lowest direct gap.", "Measured: band gap 1.98 eV (β, 300 K, indirect, optical absorption).", "Measured: band gap 1.98 eV (β, 300 K, electrical).", "Measured: band gap 1.96 eV (β, 300 K, indirect, electroabsorption)."], "structure": {"cell": {"a": 6.727, "b": 11.829, "c": 6.696, "beta": 108.6}, "sites": [["Ga", "4a", 0, 0.085, 0], ["Ga", "4a", 0.032, 0.2514, 0.5036], ["Se", "4a", 0.1342, 0.4146, 0.3631], ["Se", "4a", 0.145, 0.2565, 0.8898], ["Se", "4a", 0.1617, 0.0782, 0.3849]], "relaxed_in": "r²SCAN", "starting_structure": "a measured one from the Crystallography Open Database"}, "ground_state": {"method": "r²SCAN", "program": "our DFT code", "energy_above_hull_meV_per_atom": 0, "band_gap_eV": 1.62, "magnetic_order": "none"}, "notes_on_the_results": {"notes": ["On 24 k-points, with the screening and the empty bands cut off at 100 eV, G₀W₀'s gap is an unconverged 2.43 eV. Extrapolating the mesh, from 12 and 24 points, changes that by +0.05 eV. Extrapolating the basis, by runs with harder PAW files and cutoffs of up to 260 eV on a coarser mesh, and by a remainder that is fitted to higher cutoffs in small cells, changes it by −0.02 eV. The numerical error is about ±0.07 eV, mostly from the basis.", "The remaining notes are on the crystal's structure and ground state.", "Only estimates put some other structures of this formula higher, so one may still be lower. They rest partly on a stored DFT result in VASP's r²SCAN, shifted by a fit to the scale of our DFT code's r²SCAN, and partly on a structure that a learned potential relaxed, and DFT didn't."]}, "run_times": {"this_property": ["Our DFT code, G₀W₀@r²SCAN quasiparticle energies with their ground state, 4 runs (10 atoms): from 10 s (4 k-points, 647 bands, 100 eV screening cutoff) to 47 s (4 k-points, 1,305 bands, 165 eV screening cutoff) on 4 vCPUs (AMD EPYC), summing to 2.1 min.", "Our DFT code, G₀W₀@r²SCAN quasiparticle energies with their ground state, 2 runs (10 atoms): 23 s (24 k-points, 647 bands, 100 eV screening cutoff) and 31 s (4 k-points, 2,494 bands, 260 eV screening cutoff) on 16 vCPUs (AMD EPYC).", "Our DFT code, r²SCAN single point with band energies, 2 runs (10 atoms, 36 k-points): 10 s (bands at 1 k-point) and 20 s (bands at 9 k-points) on 4 vCPUs.", "Our DFT code, r²SCAN+SOC single point with band energies (10 atoms, 36 k-points, with a search for the band edges over many further k-points): 43 s on 16 vCPUs (Intel Xeon).", "Together these used 36 vCPU-minutes."]}}